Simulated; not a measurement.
{"formula": "LiFeGe2O6", "space_group": "C2/c", "property": "relaxed structure and formation energy", "method": {"name": "r²SCAN+U (U = 2.5 eV on Fe)", "program": "dft", "known_error": "On oxides and halides with a U in our tests, it missed measured formation enthalpies by 0.03 eV per atom and volumes by 1% on average. Its competing phases and elements may have used any of our builds. Put on one zero, their energies agreed within 0.13 meV per atom in nine of ten, but about one magnetic run in fifty ended in another state."}, "notes": ["A learned potential took the relaxation's first steps, and DFT finished it. No distortion of lower symmetry was looked for, except any that an order of spins or orbitals brings, so the crystal may be unstable against one.", "The hull is built from a list of measured and predicted phases of these elements, in the same method. Most of those were relaxed by a learned potential and then loosely by DFT, which in a few left the potential's cell as it was.", "The energies of the metals with a U, and of O₂, F₂ and Cl₂, each have a shift that is fitted to measured formation enthalpies.", "A label such as O1 counts that element's sites, in the structure's order.", "The formation energy is relative to bcc Li, Fe's fitted energy, diamond Ge and O₂'s fitted energy.", "Its gap is called direct or indirect in the zone of the magnetic cell, which is twice as large as the crystal's primitive cell and folds its bands.", "In our tests on oxides, the gap in r²SCAN with a U missed measured ones by 0.5 eV on average, and was about as often too wide as too narrow.", "r²SCAN+U can choose the wrong magnetic order, or give one to a crystal that really has none."], "values": {"formation_energy_eV_per_atom": -1.934, "energy_above_hull_meV_per_atom": 16, "band_gap_eV": 3.06, "gap_is_direct": true, "least_direct_gap_eV": 3.06, "density_g_per_cm3": 4.43, "volume_Å3_per_atom": 11.4, "magnetic_order": "antiferromagnetic", "kind_of_order_is_decided_in_this_method": true, "net_moment_μB_per_formula_unit": 0.0, "dimensions_of_bonding": 3, "is_polar": false, "nearest_neighbours_Å": {"Ge–O": 1.72, "Fe–O": 1.9, "Li–O": 2.09}, "neighbours": {"Li": "6 O (2 at 2.09, 2 at 2.20 and 2 at 2.51 Å)", "Fe": "6 O (2 at 1.90, 2 at 2.08 and 2 at 2.11 Å) [FeO₆ octahedron, uneven bonds, angles 79 to 109°]", "Ge": "4 O (1 at 1.72, 2 at 1.76 and 1 at 1.77 Å) [GeO₄ tetrahedron, angles 100 to 114°]", "O1": "1 Ge at 1.76 Å, 2 Fe at 2.08 and 2.11 Å and 1 Li at 2.09 Å", "O2": "2 Ge at 1.76 and 1.77 Å (130° apart) and 1 Li at 2.20 Å", "O3": "1 Ge at 1.72 Å, 1 Fe at 1.90 Å (Ge–O–Fe 146°) and 1 Li at 2.51 Å"}, "shortest_distances_of_other_pairs_Å": {"Li–Ge": 3.06, "Li–Fe": 3.18, "Ge–Ge": 3.2, "Fe–Fe": 3.22, "Fe–Ge": 3.26}, "lowest_mixture_of_other_formulas": [{"formula": "Li4Ge5O12", "space_group": "P-1", "share_of_atoms": 0.42, "formation_energy_eV_per_atom": -2.081, "structure_is_from": "the Materials Project"}, {"formula": "GeO2", "space_group": "P4_2/mnm", "share_of_atoms": 0.3, "formation_energy_eV_per_atom": -1.917, "structure_is_from": "the Materials Project"}, {"formula": "LiFe5O8", "space_group": "P4_332", "share_of_atoms": 0.28, "formation_energy_eV_per_atom": -1.789, "structure_is_from": "the Materials Project"}], "energy_above_that_mixture_meV_per_atom": 16}, "measured": ["Measured on LiFeGe2O6 (P21/c): volume 11.13 Å³/atom (diffraction)."], "structure": {"cell": {"a": 10.215, "b": 8.601, "c": 5.544, "beta": 110.65}, "sites": [["Li", "4e", 0, 0.2249, 0.25], ["Fe", "4e", 0, 0.5951, 0.25], ["Ge", "8f", 0.2131, 0.093, 0.7458], ["O", "8f", 0.1033, 0.4084, 0.1463], ["O", "8f", 0.1413, 0.0296, 0.4217], ["O", "8f", 0.1439, 0.2773, 0.714]], "relaxed_in": "r²SCAN+U (U = 2.5 eV on Fe)", "before_relaxation": {"source": "a calculated one from the Materials Project", "space_group": "C2/c", "cell": {"a": 10.248, "b": 8.549, "c": 5.525, "beta": 110.76}, "sites": [["Li", "4e", 0, 0.2272, 0.25], ["Fe", "4e", 0, 0.5957, 0.25], ["Ge", "8f", 0.214, 0.093, 0.7461], ["O", "8f", 0.1029, 0.4072, 0.1482], ["O", "8f", 0.1421, 0.0339, 0.4174], ["O", "8f", 0.1436, 0.2781, 0.7196]]}}, "notes_on_the_results": {"notes": ["Through its 6 O, Li shares edges with 3 Fe and 2 Ge, and corners with 4 Ge. Through its 6 O, Fe shares edges with 3 Li and 2 Fe, and corners with 6 Ge. Through its 4 O, Ge shares an edge with 1 Li, and corners with 2 Li, 3 Fe and 2 Ge (Ge–O–Ge 130°).", "Another structure of this formula, a measured one (COD 9013617) in space group P2_1/c, lies 9 meV per atom below the crystal. That structure has a formation energy of −1.943 eV per atom and 11.1 Å³ per atom, and is listed with 40 atoms in its primitive cell. On its own mesh of k-points, that structure's gap is 3.0 eV in r²SCAN+U (a full calculation may find another magnetic order, and a gap that differs by about 1 eV).", "Occupations of the d shells' natural orbitals, out of 1 for each spin, with U = 2.5 eV on Fe: Fe, majority 1.00 × 2, 0.99 × 3 and minority 0.25, 0.23, 0.10, 0.09, 0.08."]}, "run_times": {"relaxation_and_ground_state": ["The learned potential PET-OMat, first guess at the structure, which DFT may not use (20 atoms): 9 s on 4 vCPUs (AMD EPYC).", "r²SCAN+U single point, 7 runs (20 atoms): from 10 s (36 k-points, light settings) to 20 s (36 k-points, spin-polarised, light settings) on 4 vCPUs (AMD EPYC), summing to 1.8 min.", "r²SCAN+U single point, 12 runs (spin-polarised): from 9 s (40 atoms, 24 k-points, light settings) to 24 s (40 atoms, 90 k-points) on 16 vCPUs (AMD EPYC), summing to 2.7 min.", "r²SCAN+U relaxation, 2 runs (spin-polarised): 12 s (20 atoms, 36 k-points, 6 steps) and 23 s (40 atoms, 24 k-points, 5 steps) on 16 vCPUs (AMD EPYC).", "r²SCAN+U single point with band energies, 2 runs (40 atoms, 90 k-points, spin-polarised): 42 s (bands at 43 k-points) and 52 s (bands at 59 k-points) on 16 vCPUs (AMD EPYC).", "Together these used 86 vCPU-minutes."]}}